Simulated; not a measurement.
{"fragment": "Mo((CH3)3CN)2(N(CH3)2)2", "formula": "MoC12H30N4", "face": "Mo₅Si₃(110)", "about": "Part of a network of reactions for the thermal atomic layer deposition of Mo5Si3 on itself. The slab was cut from the crystal at rev-vdW-DF2's lattice (a = 9.661, c = 4.905 Å), and is 6.8 Å thick, with its lowest 39% of atoms held and Si outermost. In rev-vdW-DF2 it had the lowest surface energy of 18 endings of 3 low-index faces that aren't polar, each in its smallest cell, at chemical potentials midway between those of the film's equilibria with its two neighbouring solids. In rev-vdW-DF2's tests of this slab with Cl, CO and an adatom, a finer k-mesh than the energies' moved an energy of adsorption by up to 0.01 eV (0.7%), a wider cell (where the site was the same) by 0.010 eV (0.5%), and more held layers by 0.11 eV (5.8%), where the percentages are of those energies' mean size.", "method": "Plane-wave PAW DFT. rev-vdW-DF2 made the structures and vibrations, from starts that learned potentials proposed, and r²SCAN+rVV10, optB88-vdW and RPBE are single points on those structures. optB88-vdW is close kin to rev-vdW-DF2, so their agreement shows little, and RPBE has no dispersion, so it binds large fragments too weakly. A star marks what is adsorbed. Each fragment is alone in its cell on a clean face, where a film that grows is crowded and rough. Energies are electronic, with no zero-point energy unless they say so. The slab is Mo50Si40, with its lowest 35 atoms held, in a cell of 1.68 nm² by 27.5 Å, with a dipole correction. Its k-mesh is 2×2 shifted for structures and 3×3 shifted for energies, which are extrapolated from a Gaussian smearing of 0.2 eV. Each energy had a search for lower electronic states. rev-vdW-DF2's also tested for a magnet, and the other methods have spin only where it found one. Free molecules and solids were relaxed in rev-vdW-DF2 too, in cells and meshes of their own, and each method has one cutoff for them and the slab. Atoms count as bonded within 1.22 times the sum of their covalent radii plus 0.1 Å, and hollows of different stacking aren't told apart. Wavenumbers are with the slab held still, so by the reduced mass the stretch of a bond to one of its atoms is too low, by up to about half where that atom is much the lighter.", "search": "The learned potential PET-MAD relaxed 112 starts, which were made by bringing the free molecule down onto the face, and as that could put its centre on the slab, 72 more that were docked. It then tried 96 changes to the lowest. Another learned potential relaxed 144 more starts. DFT relaxed 4 of the proposed structures.", "known_errors": ["Against 9 binding energies of H, O and small molecules on Ru, Rh and Ir, derived from measurements, the mean absolute error was 0.33 eV (29% of the mean size) in rev-vdW-DF2, 0.49 (43%) in r²SCAN+rVV10, 0.33 (29%) in optB88-vdW and 0.29 (25%) in RPBE. In rev-vdW-DF2, all of them were too strong. RPBE's error is mostly that of NH₃ and two alkanes, which it binds too weakly or not at all. In rev-vdW-DF2, 7 differences between them of over 0.2 eV (0.61 on average) were 25% off, and 100% had the right sign. So rev-vdW-DF2 missed our pass mark (0.2 eV and 25%, with differences under 50% off and 85% right in sign). Trends between faces are barely tested. No measured case had a halogen, a precursor or a large ligand, or was on Mo or a compound.", "In all 26 whole reactions that were checked against tabulated enthalpies (of metal halides, carbonyls and RuO₄), all four methods put the way from the gaseous precursor to the film too far uphill, by a mean 1.6 to 1.9 eV a molecule (47% to 57% of the mean size). Their spread doesn't show this error, and how it's shared among the steps is unknown.", "A random 75 early fragments were searched again, about three times as hard and from another seed. In rev-vdW-DF2 that found a state over 0.1 eV lower (3% of a mean formation energy) in 6 of them, by at most 0.8 eV. The larger ones among them had had about 50 to 65 starts on PET-MAD, where later ones have 112."], "adsorption_energy_eV": {"reaction": "Mo((CH3)3CN)2(N(CH3)2)2(g) → Mo((CH3)3CN)2(N(CH3)2)2*", "rev-vdW-DF2": -2.28, "r²SCAN+rVV10": -2.6, "optB88-vdW": -2.44, "RPBE": 0.24, "range": "2.84 eV, 150% of their mean size (0.32 eV without RPBE)", "signs": "differ, but only by RPBE's"}, "formation_energy_eV": {"reaction": "Mo(solid) + 12 CH4(g) + 4 NH3(g) → Mo((CH3)3CN)2(N(CH3)2)2* + 15 H2(g)", "rev-vdW-DF2": 8.24, "r²SCAN+rVV10": 9.39, "optB88-vdW": 7.69, "RPBE": 13.23, "range": "5.54 eV, 57% of their mean size (1.70 eV without RPBE)", "signs": "agree"}, "desorption": {"about": "Whole, by detailed balance with an ideal gas, assuming that every collision sticks with no barrier, on 15 sites a nm². It may react sooner. The adsorbate's atoms vibrate harmonically on a rigid slab, with imaginary modes and those under 50 cm⁻¹ raised to that, which understates the entropy of what is loosely bound.", "°C": [200, 300, 400], "rev-vdW-DF2_zero_point_change_on_adsorbing_eV": 0.12, "free_energy_of_adsorption_at_10_Pa_eV": {"rev-vdW-DF2": [-0.37, 0.01, 0.38], "r²SCAN+rVV10": [-0.7, -0.32, 0.06], "optB88-vdW": [-0.53, -0.15, 0.23]}, "log10_rate_constant_per_s": {"rev-vdW-DF2": [-0.3, 3.7, 6.4], "r²SCAN+rVV10": [-3.8, 0.8, 4.0], "optB88-vdW": [-2.0, 2.3, 5.3], "range": [3.5, 2.9, 2.4]}, "unbound_at_this_structure_or_too_weakly_bound_for_a_rate_in": ["RPBE"]}, "in_rev-vdW-DF2": {"bonded": "Mo to 1 Si; N to 1 Si (×2)", "bonds_to_the_slab_Å": {"Mo1–Si(s)": [2.6], "N34–Si(s)": [1.95], "N43–Si(s)": [1.94]}, "own_bonds_Å": {"C2–C6": 1.54, "C6–C7": 1.54, "C6–C11": 1.54, "Mo1–N15": 1.77, "C6–N15": 1.45, "C16–C20": 1.53, "C20–C21": 1.54, "C20–C25": 1.54, "Mo1–N29": 1.76, "C20–N29": 1.45, "Mo1–N34": 2.27, "C30–N34": 1.49, "N34–C35": 1.49, "Mo1–N43": 2.25, "C39–N43": 1.49, "N43–C44": 1.49}, "bader_charge_e": -0.51, "bader_charges_e": {"Mo1": 1.89, "C2": 0.03, "C6": 0.39, "C7": 0.03, "C11": 0.03, "N15": -1.04, "C16": 0.03, "C20": 0.37, "C21": 0.02, "C25": 0.02, "N29": -0.99, "C30": 0.28, "N34": -1.27, "C35": 0.27, "C39": 0.27, "N43": -1.28, "C44": 0.27}, "work_function_eV": {"clean": 4.94, "with_it": 3.39}, "largest_move_of_a_slab_atom_Å": 0.1, "wavenumbers_cm-1": "33 45 54 63 66 73 80 86 89 105 111 121 171 197 207 208 216 220 224 227 240 246 262 263 269 272 275 277 288 297 305 307 312 316 329 349 356 361 367 443 452 455 466 496 519 529 555 574 597 785 789 858 861 890 895 897 900 929 931 988 988 1004 1006 1007 1009 1063 1067 1092 1092 1094 1121 1130 1131 1171 1182 1183 1188 1189 1191 1195 1210 1334 1335 1337 1342 1365 1371 1375 1376 1395 1397 1410 1414 1416 1420 1422 1423 1424 1427 1428 1430 1433 1435 1436 1438 1442 1444 1447 1447 1457 1463 2898 2902 2905 2906 2932 2939 2943 2944 2947 2952 2975 2978 2983 2990 3004 3009 3012 3012 3014 3016 3018 3020 3021 3026 3026 3027 3029 3033 3034 3035", "poses_and_their_eV_above_it_on_the_structures_mesh": [["Mo to 1 Si; N to 1 Si (×2)", 0.0], ["Mo to 1 Mo and 1 Si; C to 1 Mo; H to 1 Mo; N to 1 Mo; N to 1 Si", 0.46], ["Mo to 2 Mo and 3 Si; N to 2 Si; N to 1 Mo (×2); C to 1 Mo (×2); H to 1 Mo (×2)", 0.46]], "structure_Å": "Mo1 0.00 0.00 2.48; C2 -1.64 2.56 5.14; H3 -1.11 3.31 4.56; H4 -1.89 2.99 6.13; H5 -2.58 2.33 4.62; C6 -0.79 1.29 5.31; C7 0.52 1.63 6.06; H8 1.14 0.73 6.17; H9 1.09 2.40 5.53; H10 0.28 2.02 7.07; C11 -1.56 0.23 6.13; H12 -1.80 0.63 7.13; H13 -0.95 -0.68 6.25; H14 -2.50 -0.04 5.64; N15 -0.45 0.73 4.02; C16 1.35 -2.34 4.93; H17 1.87 -3.13 5.49; H18 0.28 -2.40 5.15; H19 1.73 -1.37 5.26; C20 1.60 -2.53 3.42; C21 1.03 -3.88 2.95; H22 1.14 -3.98 1.86; H23 -0.03 -3.98 3.21; H24 1.59 -4.70 3.43; C25 3.10 -2.45 3.12; H26 3.28 -2.47 2.03; H27 3.61 -3.32 3.56; H28 3.55 -1.54 3.54; N29 0.94 -1.47 2.67; C30 -2.27 -2.07 2.66; H31 -1.97 -1.99 3.71; H32 -1.65 -2.83 2.15; H33 -3.32 -2.39 2.59; N34 -2.08 -0.76 1.98; C35 -3.10 0.19 2.52; H36 -2.92 1.20 2.11; H37 -3.03 0.22 3.62; H38 -4.11 -0.13 2.23; C39 2.80 1.24 2.72; H40 2.57 1.09 3.79; H41 3.51 2.08 2.62; H42 3.26 0.34 2.31; N43 1.55 1.55 1.97; C44 1.06 2.90 2.40; H45 0.96 2.92 3.49; H46 1.77 3.68 2.08; H47 0.08 3.10 1.94; Si(s) -0.33 0.46 -0.07; Si(s) -2.40 -0.84 0.06; Si(s) 1.87 1.57 0.06"}, "doubts": ["Some of these results are doubtful; see the notes after them."], "notes_on_the_results": {"doubts": ["In DFT 1 of its 4 starts didn't stay whole, and the lowest of those became Mo((CH3)3CN)2(N(CH3)2)* + N(CH3)2*, so this minimum may be a high and short-lived one, whose energy is no guide to how strongly the face binds it."]}, "run_times": ["a search for a fragment's poses with the learned potential PET-MAD (137 atoms): 2,046 s on 16 vCPUs (AMD EPYC).", "relaxations with a learned potential, and not DFT (137 atoms): 51 s on one shared H100.", "rev-vdW-DF2 relaxation of a slab, 5 runs (90 to 137 atoms): 49 to 1,596 s each on 16 vCPUs (AMD EPYC, Intel Xeon).", "rev-vdW-DF2 single point on a slab, with a search for lower electronic states, 3 runs (90 to 137 atoms): 149 to 766 s each on 16 vCPUs (Intel Xeon).", "r²SCAN+rVV10 single point on a slab, with a search for lower electronic states, 2 runs (90 to 137 atoms): 187 to 891 s each on 16 vCPUs (AMD EPYC, Intel Xeon).", "optB88-vdW single point on a slab, with a search for lower electronic states, 2 runs (90 to 137 atoms): 125 to 131 s each on 16 vCPUs (Intel Xeon).", "RPBE single point on a slab, with a search for lower electronic states, 2 runs (90 to 137 atoms): 66 to 111 s each on 16 vCPUs (AMD EPYC, Intel Xeon).", "rev-vdW-DF2 force constants of an adsorbate by finite differences in the DFT code, 8 runs (137 atoms): 898 to 1,478 s each on 16 vCPUs (AMD EPYC, Intel Xeon)."]}